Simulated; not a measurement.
{"formula": "LaAl2Ge2", "space_group": "P-3m1", "property": "relaxed structure and formation energy", "method": {"name": "r²SCAN", "program": "dft", "known_error": "On alloys and other crystals with few anions or none in our tests, it missed measured formation enthalpies by 0.05 eV per atom and volumes by 1.5% on average."}, "notes": ["A learned potential took the relaxation's first steps, and DFT finished it. No distortion of lower symmetry was looked for, except any that an order of spins or orbitals brings, so the crystal may be unstable against one.", "The hull is built from a list of measured and predicted phases of these elements, in the same method. Most of those were relaxed by a learned potential and then loosely by DFT, which in a few left the potential's cell as it was.", "The states at the Fermi level are averaged over about 0.1 eV.", "The formation energy is relative to double hcp La, fcc Al and diamond Ge.", "Our list of phases has no other structure of this formula, so none was compared."], "values": {"formation_energy_eV_per_atom": -0.55, "energy_above_hull_meV_per_atom": 0, "cohesive_energy_eV_per_atom": 4.32, "band_gap_eV": 0.0, "states_at_fermi_level_per_eV_per_atom": 0.35, "unenhanced_sommerfeld_coefficient_mJ_per_K2_per_mol_of_atoms": 0.82, "density_g_per_cm3": 4.99, "volume_Å3_per_atom": 22.49, "magnetic_order": "none", "dimensions_of_bonding": 3, "is_polar": false, "nearest_neighbours_Å": {"Al–Ge": 2.56, "La–Ge": 3.14}, "neighbours": {"La": "6 Ge at 3.14 Å and 6 Al at 3.57 Å", "Al": "4 Ge at 2.56 Å, 3 Al at 3.13 Å and 3 La at 3.57 Å", "Ge": "4 Al at 2.56 Å and 3 La at 3.14 Å"}, "lowest_mixture_of_other_formulas": [{"formula": "La3Al4Ge6", "space_group": "P-3m1", "share_of_atoms": 0.867, "formation_energy_eV_per_atom": -0.595, "structure_is_by_analogy": true}, {"formula": "Al", "share_of_atoms": 0.133}], "energy_above_that_mixture_meV_per_atom": -34}, "measured": ["Measured at an unlisted temperature: a = 4.297 Å and c = 7.013 Å (Kranenberg et al., Solid State Sciences 4, 261, 2002; COD 1537015). The relaxed volume is 0.3% larger. In the measured cell, the relaxed fractional coordinates put every atom within 0.03 Å of its measured place.", "The measured Debye temperature is 306 K, from the heat capacity's T³ term (Matin et al., AIP Advances, 2018).", "The measured Sommerfeld coefficient is 5 mJ/K² per mole of formula units, below about 8 K, from the heat capacity (Matin et al., AIP Advances, 2018).", "Measured: volume 22.43 Å³/atom (diffraction)."], "structure": {"cell": {"a": 4.286, "c": 7.069}, "sites": [["La", "1a", 0, 0, 0], ["Al", "2d", "1/3", "2/3", 0.3643], ["Ge", "2d", "1/3", "2/3", 0.7271]], "relaxed_in": "r²SCAN", "before_relaxation": {"source": "a measured one from the Crystallography Open Database", "space_group": "P-3m1", "cell": {"a": 4.297, "c": 7.013}, "sites": [["La", "1a", 0, 0, 0], ["Al", "2d", "1/3", "2/3", 0.3613], ["Ge", "2d", "1/3", "2/3", 0.7281]]}}, "notes_on_the_results": {"notes": ["The relaxed crystal is itself among the listed phases, one from the Materials Project, and the Materials Project or the COD lists a sample in its space group.", "No lower state came from starting with parallel or opposed spins."]}, "run_times": {"relaxation_and_ground_state": ["r²SCAN single point, 8 runs: from 2 s (5 atoms, 320 k-points, light settings) to 11 s (10 atoms, 192 k-points, spin-polarised, light settings) on 4 vCPUs (AMD EPYC), summing to 41 s.", "r²SCAN single point, 2 runs (10 atoms, spin-polarised, light settings): 7 s (160 k-points) and 8 s (256 k-points) on 16 vCPUs (AMD EPYC).", "r²SCAN relaxation (5 atoms, 450 k-points, 5 steps): 12 s on 4 vCPUs (AMD EPYC).", "r²SCAN single point with band energies (5 atoms, 450 k-points, bands at 254 k-points): 17 s on 4 vCPUs (Intel Xeon).", "Together these used 8.7 vCPU-minutes."]}}